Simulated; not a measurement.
{"series": "ScCp2Cl* → ScCpCl* + (Cp)* (Cp is cyclopentadienyl, C5H5), on the clean faces of conductors", "what_changes": "the face", "about": "These values are gathered from the members' own records, and the series may have further members that aren't given here. A pair of members is compared in the methods that have both. The methods disagree on it if two put it in opposite orders, each by more than any stated margin, and it's otherwise too close to tell if one is within that margin. Signs are counted likewise. A percentage is null where the mean size is within the margin. Agreement between methods doesn't show that they're right.", "quantities": [{"quantity": "the reaction's energy, in eV", "methods_and_checks": ["Plane-wave PAW DFT. rev-vdW-DF2 made the structures and vibrations, from starts that learned potentials proposed, and r²SCAN+rVV10, optB88-vdW and RPBE are single points on those structures. optB88-vdW is close kin to rev-vdW-DF2, so their agreement shows little, and RPBE has no dispersion, so it binds large fragments too weakly. A star marks what is adsorbed. Each fragment is alone in its cell on a clean face, where a film that grows is crowded and rough. Energies are electronic, with no zero-point energy unless they say so. Against 9 binding energies of H, O and small molecules on Ru, Rh and Ir, derived from measurements, the mean absolute error was 0.33 eV (29% of the mean size) in rev-vdW-DF2, 0.49 (43%) in r²SCAN+rVV10, 0.33 (29%) in optB88-vdW and 0.29 (25%) in RPBE. In rev-vdW-DF2, all of them were too strong. RPBE's error is mostly that of NH₃ and two alkanes, which it binds too weakly or not at all. In rev-vdW-DF2, 7 differences between them of over 0.2 eV (0.61 on average) were 25% off, and 100% had the right sign. So rev-vdW-DF2 missed our pass mark (0.2 eV and 25%, with differences under 50% off and 85% right in sign). Trends between faces are barely tested. No measured case had a halogen, a precursor or a large ligand, or was on Mo or a compound. In all 26 whole reactions that were checked against tabulated enthalpies (of metal halides, carbonyls and RuO₄), all four methods put the way from the gaseous precursor to the film too far uphill, by a mean 1.6 to 1.9 eV a molecule (47% to 57% of the mean size). Their spread doesn't show this error, and how it's shared among the steps is unknown."], "members": [{"member": "Al₃Sc(111)", "note": "ScCp2Cl* is taken as it lands from the gas, with no full bond from its Sc to the slab. A form with one may be much lower, and may be the one in which it lands on another face.", "rev-vdW-DF2": -0.8, "r²SCAN+rVV10": -0.8, "optB88-vdW": -0.7, "RPBE": -0.57}, {"member": "ScSi(010)", "rev-vdW-DF2": -0.01, "r²SCAN+rVV10": -0.04, "optB88-vdW": -0.04, "RPBE": -0.26}], "agreement": {"margin": 0.05, "all methods but RPBE": {"on_each_member's_sign": {"agree": 1, "disagree": 0, "too_close_to_tell": 1}, "on_each_pair's_order": {"agree": 1, "disagree": 0}}, "all methods": {"on_each_member's_sign": {"agree": 1, "disagree": 0, "too_close_to_tell": 1}, "on_each_pair's_order": {"agree": 1, "disagree": 0}}, "r²SCAN+rVV10 against rev-vdW-DF2": {"on_each_member's_sign": {"agree": 1, "disagree": 0, "too_close_to_tell": 1}, "on_each_pair's_order": {"agree": 1, "disagree": 0}, "mean_difference": -0.015, "mean_absolute_difference_as_percent_of_the_mean_size": 3.7, "mean_absolute_difference_in_changes_between_members_as_percent_of_their_mean_size": 3.8}, "optB88-vdW against rev-vdW-DF2": {"on_each_member's_sign": {"agree": 1, "disagree": 0, "too_close_to_tell": 1}, "on_each_pair's_order": {"agree": 1, "disagree": 0}, "mean_difference": 0.035, "mean_absolute_difference_as_percent_of_the_mean_size": 16.0, "mean_absolute_difference_in_changes_between_members_as_percent_of_their_mean_size": 16.5}, "RPBE against rev-vdW-DF2": {"on_each_member's_sign": {"agree": 1, "disagree": 0, "too_close_to_tell": 1}, "on_each_pair's_order": {"agree": 1, "disagree": 0}, "mean_difference": -0.01, "mean_absolute_difference_as_percent_of_the_mean_size": 59.3, "mean_absolute_difference_in_changes_between_members_as_percent_of_their_mean_size": 60.8}}}, {"quantity": "the barrier, as the rise from the reactants to the highest of them, the top and the products, in eV", "methods_and_checks": ["Plane-wave PAW DFT. rev-vdW-DF2 made the structures and vibrations, from starts that learned potentials proposed, and r²SCAN+rVV10, optB88-vdW and RPBE are single points on those structures. optB88-vdW is close kin to rev-vdW-DF2, so their agreement shows little, and RPBE has no dispersion, so it binds large fragments too weakly. A star marks what is adsorbed. Each fragment is alone in its cell on a clean face, where a film that grows is crowded and rough. Energies are electronic, with no zero-point energy unless they say so. Against 15 barriers of small molecules on Ru, Rh, Ir and NiAl, derived from measurements (three are those of functionals that match molecular beams, one of them RPBE), the mean absolute error was 0.41 eV (46% of the mean size) in rev-vdW-DF2, 0.50 (55%) in r²SCAN+rVV10, 0.35 (39%) in optB88-vdW and 0.16 (18%) in RPBE. On average rev-vdW-DF2 put the 7 from the gas 0.56 eV (77%) too low, the 5 splittings on the surface 0.29 eV (31%) too low and the 3 recombinations 0.28 eV (22%) too high. In rev-vdW-DF2, 29 differences between them of over 0.2 eV (0.87 on average) were 58% off, and 86% had the right sign. So rev-vdW-DF2 missed our pass mark (0.2 eV and 25%, with differences under 50% off and 85% right in sign). RPBE met it. Trends between faces are barely tested. No measured case had a halogen, a precursor or a large ligand, or was on Mo or a silicide. In all 26 whole reactions that were checked against tabulated enthalpies (of metal halides, carbonyls and RuO₄), all four methods put the way from the gaseous precursor to the film too far uphill, by a mean 1.6 to 1.9 eV a molecule (47% to 57% of the mean size). Their spread doesn't show this error, and how it's shared among the steps is unknown."], "members": [{"member": "Al₃Sc(111)", "note": "ScCp2Cl* is taken as it lands from the gas, with no full bond from its Sc to the slab. A form with one may be much lower, and may be the one in which it lands on another face.", "rev-vdW-DF2": 0.22, "r²SCAN+rVV10": 0.26, "optB88-vdW": 0.25, "RPBE": 0.65}, {"member": "ScSi(010)", "note": "The reactants are still whole on both sides of this saddle, so it only changes how they're bound.", "rev-vdW-DF2": 0.37, "r²SCAN+rVV10": 0.37, "optB88-vdW": 0.32, "RPBE": 0.25}], "agreement": {"margin": 0.05, "all methods but RPBE": {"on_each_member's_sign": {"agree": 2, "disagree": 0}, "on_each_pair's_order": {"agree": 1, "disagree": 0}}, "all methods": {"on_each_member's_sign": {"agree": 2, "disagree": 0}, "on_each_pair's_order": {"agree": 0, "disagree": 1}}, "r²SCAN+rVV10 against rev-vdW-DF2": {"on_each_member's_sign": {"agree": 2, "disagree": 0}, "on_each_pair's_order": {"agree": 1, "disagree": 0}, "mean_difference": 0.02, "mean_absolute_difference_as_percent_of_the_mean_size": 6.8, "mean_absolute_difference_in_changes_between_members_as_percent_of_their_mean_size": 26.7}, "optB88-vdW against rev-vdW-DF2": {"on_each_member's_sign": {"agree": 2, "disagree": 0}, "on_each_pair's_order": {"agree": 1, "disagree": 0}, "mean_difference": -0.01, "mean_absolute_difference_as_percent_of_the_mean_size": 13.6, "mean_absolute_difference_in_changes_between_members_as_percent_of_their_mean_size": 53.3}, "RPBE against rev-vdW-DF2": {"on_each_member's_sign": {"agree": 2, "disagree": 0}, "on_each_pair's_order": {"agree": 0, "disagree": 1}, "mean_difference": 0.155, "mean_absolute_difference_as_percent_of_the_mean_size": 93.2, "mean_absolute_difference_in_changes_between_members_as_percent_of_their_mean_size": 366.7}}}]}